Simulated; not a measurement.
{"formula": "Sm3NiAlS7", "space_group": "P6_3", "property": "phonon spectrum", "method": {"name": "harmonic phonons by finite displacements in r²SCAN", "program": "Our DFT code for the forces and phonopy 4.13 for the interpolation, with our own scripts for the force constants and sums", "known_error": "In our tests of r²SCAN on magnetic insulators, mostly with a U, the highest optical frequency at Γ, without any longitudinal shift, was typically 1% from the measured one and at worst 35% (17 crystals), and the entropy, which lacks the spins' part, up to 22% too low (4)."}, "notes": ["The force constants are from frozen waves at 4 distinct wavevectors, on a superlattice that is at least 12 Å across.", "The LO–TO splitting is from Born charges and ε∞ found by perturbation theory in our DFT code with PBEsol+U, on the crystal as relaxed in PBEsol+U, with a U of 6.2 eV on Ni, so the longitudinal modes and the highest frequency are less sure than the rest.", "The optical frequencies at Γ are without the shift of the longitudinal modes.", "The sums over the modes are given whether or not the crystal survives to each temperature, and leave out anharmonicity, thermal expansion and the spins' part.", "The sums also lack the part of the 4f electrons that are held in the core.", "An instability between the calculated wavevectors could be missed, as could a weak one to a uniform strain.", "The Debye temperature is that of a Debye spectrum with the same mean frequency, and can lie far from the usual one, which rests on the sound waves.", "The dispersion's lines are in the reciprocal axes of the conventional cell, and run from Γ up to the wave that doubles the primitive cell. A point with * is interpolated, which is least sure for the lowest branches, and can make a real mode imaginary. At ζ = 0 the longitudinal modes have their shift for that direction.", "Our tests of these vibrations against measurement had no crystal with a partly filled 4f shell in the core.", "The remaining notes are on the crystal's structure and ground state.", "Sm is calculated as trivalent, with its 4f electrons held in the core, so their moment and levels are left out. Its PAW file is pslibrary's, regenerated with an added f projector that was set by agreement with VASP.", "Sm's empty 4f level may really lie below the conduction band, and narrow the gap.", "r²SCAN can choose the wrong magnetic order, or give one to a crystal that really has none."], "caution": "The crystal's structure or ground state is in some doubt; see the notes after the results.", "structure": {"cell": {"a": 9.74, "c": 6.185}, "sites": [["Sm", "6c", 0.1554, 0.3763, 0], ["Ni", "2a", 0, 0, 0.3268], ["Al", "2b", "1/3", "2/3", 0.4242], ["S", "2b", "1/3", "2/3", 0.784], ["S", "6c", 0.0976, 0.2287, 0.5879], ["S", "6c", 0.0922, 0.5691, 0.276]], "relaxed_in": "r²SCAN", "starting_structure": "a calculated one from the Materials Project"}, "values": {"has_imaginary_modes": false, "highest_frequency_cm-1": 494, "optical_frequencies_at_gamma_cm-1": [47, 72, 72, 74, 80, 80, 89, 89, 93, 94, 100, 100, 102, 102, 122, 122, 131, 137, 137, 145, 145, 149, 149, 158, 162, 167, 181, 188, 190, 190, 198, 198, 199, 203, 203, 210, 210, 211, 227, 227, 232, 232, 239, 242, 242, 242, 245, 245, 258, 258, 262, 267, 272, 272, 274, 285, 295, 295, 298, 298, 298, 362, 364, 439, 439, 454, 454, 477, 482], "highest_longitudinal_frequency_at_gamma_cm-1": 493, "frequencies_at_zone_boundary_cm-1": {"M": [41, 44, 50, 53, 71, 73, 75, 77, 81, 81, 88, 94, 94, 95, 97, 98, 106, 107, 125, 132, 137, 141, 142, 146, 146, 152, 161, 161, 177, 182, 188, 189, 189, 193, 195, 199, 200, 206, 213, 216, 224, 224, 231, 232, 234, 239, 240, 241, 243, 245, 246, 257, 259, 264, 266, 274, 275, 283, 291, 293, 299, 300, 303, 307, 363, 363, 439, 449, 454, 458, 479, 481], "L": [55, 55, 64, 64, 70, 70, 72, 72, 81, 81, 90, 90, 97, 97, 107, 107, 115, 115, 125, 125, 130, 130, 133, 133, 150, 150, 154, 154, 186, 186, 195, 195, 198, 198, 202, 202, 211, 211, 212, 212, 217, 217, 223, 223, 225, 225, 242, 242, 246, 246, 251, 251, 259, 259, 267, 267, 272, 272, 289, 289, 296, 296, 308, 308, 368, 368, 446, 446, 447, 447, 491, 491], "A": [56, 56, 59, 59, 64, 64, 67, 67, 71, 71, 96, 96, 105, 105, 109, 109, 119, 119, 124, 124, 128, 128, 135, 135, 149, 149, 152, 152, 183, 183, 195, 195, 196, 196, 205, 205, 211, 211, 213, 213, 216, 216, 222, 222, 231, 231, 243, 243, 250, 250, 253, 253, 255, 255, 266, 266, 274, 274, 292, 292, 293, 293, 305, 305, 368, 368, 445, 445, 447, 447, 493, 493]}, "dispersion_cm-1": {"(ζ, 0, 0)": {"ζ = 0": [0, 0, 0, 47, 72, 72, 74, 80, 80, 89, 89, 93, 94, 100, 101, 102, 102, 122, 123, 131, 137, 137, 145, 149, 149, 158, 158, 162, 167, 181, 188, 190, 190, 198, 198, 199, 203, 203, 210, 211, 222, 227, 232, 232, 238, 239, 242, 242, 244, 245, 245, 258, 258, 262, 267, 272, 274, 285, 293, 295, 295, 298, 298, 308, 362, 364, 439, 453, 454, 454, 477, 482], "ζ = 1/4*": [26, 28, 41, 53, 70, 72, 73, 76, 78, 87, 91, 93, 95, 97, 98, 100, 102, 120, 124, 129, 137, 139, 144, 147, 151, 154, 159, 161, 171, 183, 188, 189, 191, 193, 197, 200, 201, 205, 211, 213, 223, 226, 231, 232, 236, 238, 240, 242, 245, 245, 246, 256, 261, 262, 267, 273, 275, 284, 292, 293, 298, 299, 301, 307, 362, 363, 439, 451, 454, 456, 478, 482], "ζ = 1/2": [41, 44, 50, 53, 71, 73, 75, 77, 81, 81, 88, 94, 94, 95, 97, 98, 106, 107, 125, 132, 137, 141, 142, 146, 146, 152, 161, 161, 177, 182, 188, 189, 189, 193, 195, 199, 200, 206, 213, 216, 224, 224, 231, 232, 234, 239, 240, 241, 243, 245, 246, 257, 259, 264, 266, 274, 275, 283, 291, 293, 299, 300, 303, 307, 363, 363, 439, 449, 454, 458, 479, 481]}, "(ζ, ζ, 0)": {"ζ = 0": [0, 0, 0, 47, 72, 72, 74, 80, 80, 89, 89, 93, 94, 100, 101, 102, 102, 122, 123, 131, 137, 137, 145, 149, 149, 158, 158, 162, 167, 181, 188, 190, 190, 198, 198, 199, 203, 203, 210, 211, 222, 227, 232, 232, 238, 239, 242, 242, 244, 245, 245, 258, 258, 262, 267, 272, 274, 285, 293, 295, 295, 298, 298, 308, 362, 364, 439, 453, 454, 454, 477, 482], "ζ = 1/3*": [43, 55, 55, 55, 63, 63, 76, 76, 84, 86, 86, 89, 96, 98, 98, 99, 108, 108, 120, 136, 136, 140, 141, 141, 152, 152, 160, 162, 180, 180, 188, 189, 189, 194, 194, 199, 201, 201, 218, 218, 222, 227, 227, 232, 235, 240, 240, 240, 242, 242, 244, 261, 261, 261, 266, 275, 275, 283, 288, 299, 300, 300, 304, 304, 363, 363, 439, 452, 452, 458, 480, 480], "ζ = 1/2": [41, 44, 50, 53, 71, 73, 75, 77, 81, 81, 88, 94, 94, 95, 97, 98, 106, 107, 125, 132, 137, 141, 142, 146, 146, 152, 161, 161, 177, 182, 188, 189, 189, 193, 195, 199, 200, 206, 213, 216, 224, 224, 231, 232, 234, 239, 240, 241, 243, 245, 246, 257, 259, 264, 266, 274, 275, 283, 291, 293, 299, 300, 303, 307, 363, 363, 439, 449, 454, 458, 479, 481]}, "(0, 0, ζ)": {"ζ = 0": [0, 0, 0, 47, 72, 72, 74, 80, 80, 89, 89, 93, 95, 100, 100, 102, 102, 122, 122, 131, 137, 137, 145, 145, 149, 149, 158, 163, 171, 181, 190, 190, 197, 198, 198, 203, 203, 210, 210, 211, 227, 227, 231, 232, 232, 242, 242, 242, 242, 245, 245, 258, 258, 262, 271, 272, 272, 274, 295, 295, 298, 298, 298, 300, 363, 364, 439, 439, 454, 454, 482, 493], "ζ = 1/4*": [36, 36, 53, 62, 65, 68, 69, 72, 74, 82, 82, 92, 102, 105, 105, 105, 107, 122, 124, 127, 132, 136, 147, 147, 147, 149, 152, 153, 179, 182, 193, 193, 194, 198, 198, 205, 206, 208, 211, 217, 221, 224, 226, 227, 232, 235, 237, 240, 244, 248, 251, 256, 260, 260, 264, 272, 272, 275, 292, 295, 295, 296, 302, 303, 366, 366, 440, 441, 451, 452, 487, 494], "ζ = 1/2": [56, 56, 59, 59, 64, 64, 67, 67, 71, 71, 96, 96, 105, 105, 109, 109, 119, 119, 124, 124, 128, 128, 135, 135, 149, 149, 152, 152, 183, 183, 195, 195, 196, 196, 205, 205, 211, 211, 213, 213, 216, 216, 222, 222, 231, 231, 243, 243, 250, 250, 253, 253, 255, 255, 266, 266, 274, 274, 292, 292, 293, 293, 305, 305, 368, 368, 445, 445, 447, 447, 493, 493]}}, "density_of_states": {"bin_width_cm-1": 25, "percent_of_modes": [0, 2, 8, 10, 7, 8, 5, 9, 11, 11, 9, 7, 3, 0, 3, 0, 0, 4, 2, 3]}, "mean_frequency_cm-1": 208, "mean_frequency_by_element_cm-1": {"Sm": 105, "Ni": 148, "Al": 343, "S": 241}, "debye_temperature_of_the_mean_frequency_K": 399, "widest_gap_cm-1": 71, "branch_groups": [{"branches": 64, "range_cm-1": [0, 308], "kinetic_energy_percent": {"S": 59, "Sm": 28}}, {"branches": 2, "range_cm-1": [362, 368], "kinetic_energy_percent": {"S": 99}}, {"branches": 4, "range_cm-1": [439, 458], "kinetic_energy_percent": {"Al": 57, "S": 42}}, {"branches": 2, "range_cm-1": [477, 494], "kinetic_energy_percent": {"Al": 62, "S": 38}}], "zero_point_energy_meV_per_atom": 38.7, "vibrational_free_energy_meV_per_atom": {"50 K": 38, "100 K": 35, "200 K": 19, "298 K": -8, "600 K": -130, "1000 K": -351}, "vibrational_entropy_J_per_K_mol_atoms": {"50 K": 3.0, "100 K": 9.5, "200 K": 21.4, "298 K": 30.0, "600 K": 46.5, "1000 K": 59.0}, "isochoric_heat_capacity_J_per_K_mol_atoms": {"50 K": 5.8, "100 K": 13.4, "200 K": 20.3, "298 K": 22.6, "600 K": 24.3, "1000 K": 24.7}, "isochoric_specific_heat_at_298_K_J_per_g_K": 0.356, "mean_on_site_force_constant_N_per_m": {"Sm": 124, "Ni": 84, "Al": 221, "S": 123}, "rms_displacement_along_one_axis_at_298_K_Å": {"Sm": 0.09, "Ni": 0.093, "Al": 0.088, "S": 0.09}, "rms_displacement_along_one_axis_at_0_K_Å": {"Sm": 0.036, "Ni": 0.047, "Al": 0.05, "S": 0.051}, "rms_displacement_by_axis_at_298_K_Å": {"Sm": {"c": 0.091, "perpendicular to c": 0.089}, "Ni": {"c": 0.095, "perpendicular to c": 0.092}, "Al": {"c": 0.077, "perpendicular to c": 0.093}, "S": {"c": 0.089, "perpendicular to c": 0.09}}}, "ground_state": {"method": "r²SCAN", "program": "our DFT code", "energy_above_hull_meV_per_atom": 0, "magnetic_order_without_4f_moments": "antiferromagnetic"}, "notes_on_the_results": {"notes": ["The zone's boundary is listed only where a wave doubles the cell. The softest mode there has 78% of its kinetic energy on Sm and 19% on S, and moves the atoms mostly perpendicular to c. Sm moves furthest.", "The forces are those of its calculated antiferromagnetic order at 0 K.", "The remaining notes are on the crystal's structure and ground state.", "Without a U, the gap in r²SCAN of a compound with moments on an open d shell can be several times too narrow."]}, "run_times": {"this_property": ["Our DFT code, r²SCAN single point, 109 runs (spin-polarised): from 44 s (24 atoms, 72 k-points) to 4.1 min (48 atoms, 36 k-points) on 16 vCPUs, summing to 3.7 h.", "Our DFT code, PBEsol+U single point (24 atoms, 36 k-points, spin-polarised): 83 s on 4 vCPUs (AMD EPYC).", "Our DFT code, PBEsol+U single point (24 atoms, 96 k-points, spin-polarised): 42 s on 16 vCPUs (AMD EPYC).", "Our DFT code, PBEsol+U relaxation (24 atoms, 36 k-points, spin-polarised, 8 steps): 2.6 min on 16 vCPUs (AMD EPYC).", "Our DFT code, PBEsol+U single point with band energies, 2 runs (24 atoms, 96 k-points, spin-polarised): 58 s (bands at 41 k-points) and 76 s (bands at 59 k-points) on 16 vCPUs (AMD EPYC).", "Our DFT code, PBEsol+U DFPT permittivity and Born charges with their ground state (24 atoms, 45 k-points, 288-point k-mesh for the field's response in a reduced basis, spin-polarised): 8.6 min on 32 vCPUs (Intel Xeon).", "phonopy, phonon spectrum and thermal properties from given force constants (24 atoms): 7 s on 4 vCPUs (AMD EPYC).", "phonopy, phonon density of states from given force constants (24 atoms): 5 s on 4 vCPUs (AMD EPYC).", "phonopy, phonon dispersion from given force constants (24 atoms): 3 s on 4 vCPUs (AMD EPYC).", "Together these used 65 vCPU-hours."]}}